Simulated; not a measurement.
{"formula": "Ba2InNpO6", "space_group": "Fm-3m", "property": "refractive index and optical absorption", "method": {"name": "r²SCAN by independent particles, moved to HSE06's gap, without excitons, local fields, phonons or spin–orbit coupling", "program": "dft", "known_error": "We have no test on magnets, and in our tests on 54 other crystals with direct gaps over 1.2 eV, it missed the refractive index measured below the gap by 3% on average."}, "notes": ["Spin–orbit coupling, which is left out, splits a partly filled f shell, and may change the gap and this spectrum markedly.", "The onsets share the error of HSE06's gap. We have no test on such magnets, and in our tests on four magnetic dioxides of actinides HSE06 missed the measured gap by 0.3 eV on average.", "The remaining notes are on the crystal's structure and ground state.", "A partly filled 5f shell has several states in r²SCAN, and a calculation can end in one that is up to 0.1 eV per atom above the lowest, with another gap and another ranking of the magnetic orders.", "The ground state's moments on neptunium are the spins alone, without the orbital moments that spin–orbit coupling brings. The real moments on neptunium, and their order, may be quite different, or they may vanish.", "r²SCAN puts the filled 5f levels of neptunium too high and the empty ones too low, so the real gap may be much wider than r²SCAN's, as it was by 1.5 to 2 eV in our tests of three dioxides.", "With spin–orbit coupling a gap in r²SCAN is usually too narrow, so it needn't be nearer the real one than the gap without.", "r²SCAN can choose the wrong magnetic order, or give one to a crystal that really has none."], "caution": "Some of these results are doubtful; see the notes after them.", "structure": {"cell": {"a": 8.565}, "sites": [["Ba", "8c", 0.25, 0.25, 0.25], ["In", "4a", 0, 0, 0], ["Np", "4b", 0.5, 0.5, 0.5], ["O", "24e", 0.2516, 0, 0]], "relaxed_in": "r²SCAN", "starting_structure": "a calculated one from the Alexandria database"}, "values": {"refractive_index_at_long_wavelengths": 1.99, "electronic_permittivity": 3.96, "refractive_index_at_589_nm": 2.03, "abbe_number": 34, "onset_of_direct_absorption_at_1_per_μm_eV": 3.18, "onset_above_band_gap_eV": 0.26, "onset_of_direct_absorption_at_10_per_μm_eV": 5.37, "direct_absorption_at_589_nm_per_μm": 0, "efficiency_of_an_ideal_solar_cell_0.5_μm_thick_by_direct_absorption_percent": 1.9}, "ground_state": {"method": "r²SCAN", "program": "dft", "energy_above_hull_meV_per_atom": 0, "magnetic_order": "antiferromagnetic", "kind_of_order_is_decided_in_this_method": false}, "notes_on_the_results": {"notes": ["Every transition is moved up by 2.01 eV, which makes the least direct gap 3.12 eV, as in HSE06. The band gap in HSE06 is 2.92 eV, and without phonons nothing is absorbed between the two.", "The transition across r²SCAN's least direct gap is forbidden or nearly so: its Kane energy 2|p|²/m is under 0.01 eV. No transition at that point up to 3.0 eV higher has a mean Kane energy of 1 eV.", "Some polarisation reaches 1 per μm at 3.16 eV, and at 3.74 eV all of them do, a spread of 0.58 eV. In between, the strongest absorption falls back to 0.89 per μm, at 3.37 eV.", "Up to 10 eV, the mean ε₂, smoothed by 0.1 eV, has peaks of 0.21 at 3.7 eV, 1.1 at 5.4 eV, 4.5 at 7.5 eV and 5.5 at 9.3 eV.", "Sunlight (AM1.5G) offers 2.3 mA/cm² above the band gap of 2.92 eV, of which a film 500 nm thick on a mirror, with no reflection at its front, absorbs 0.8 by direct transitions. With only the radiative loss of a perfect absorber with that gap, a film's efficiency would be 1.9%. That is as uncertain as the absorption near the edge.", "The shift exceeds the gap that it corrects, so the strength of the absorption near the edge is uncertain. Where that absorption is strong, the index is uncertain too, even at long wavelengths. In a magnet one shift for all transitions is crude, and those within an ion's own shell, which colour many such crystals, are missing. Its magnetic order, with its orbitals, has less symmetry than the given structure, and so adds to any difference between polarisations. Domains, or warmth, would average that part out. With Np, spin–orbit coupling could lower the edge by anything from almost nothing to about 1.2 eV, and no value from this spectrum is corrected for that. If p, d or f levels of Np form a band edge, spin–orbit coupling mixes them, which can brighten a weak or forbidden transition, though not one that parity forbids, and can shrink the spread between polarisations. r²SCAN misplaces the f levels of Np, so the transitions from or to them are unreliable.", "The order of its spins splits polarisations that the given structure makes alike, so the spread of the onsets is unsure, and the birefringence may owe something to that order.", "The remaining notes are on the crystal's structure and ground state.", "The magnetic order is undecided, since the lowest states are too close to rank with confidence.", "The gap depends on the order: in r²SCAN and on the same k-points, another state, with a net moment of 2.0 μB per formula unit, has a gap that is 0.26 eV narrower.", "In its magnetic order, a distortion strains the crystal by up to 0.4% and shifts atoms by up to 0.01 Å, which is averaged out in the structure that is given."]}, "run_times": {"this_property": ["HSE06 single point with band energies, 2 runs (20 atoms, 25 k-points, bands at 3 k-points, spin-polarised): 6.2 to 26 min each on 16 vCPUs (Intel Xeon).", "PBEsol+U single point, 2 runs (20 atoms, 16 k-points, spin-polarised): 21 to 33 s each on 4 vCPUs (Intel Xeon).", "PBEsol+U search for the lowest filling of the orbitals (20 atoms, 16 k-points, spin-polarised, light settings): 4.7 min on 4 vCPUs (Intel Xeon).", "r²SCAN single point with independent-particle optics, 2 runs (20 atoms, 108 k-points, spin-polarised): 35 s (1 k-point for the optics, 71 empty bands) and 29 min (109 empty bands, k·p interpolation between the k-points) on 16 vCPUs (Intel Xeon).", "Together these used 17 vCPU-hours."]}}